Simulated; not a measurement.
{"formula": "CuGa2O4", "space_group": "P4_122", "property": "electric field gradients and quadrupole couplings", "method": {"name": "r²SCAN+U (U = 3 eV on Cu)", "program": "dft", "known_error": "In our tests on 74 crystals, none a known magnet or with a U, 83 quadrupole couplings lay typically 10% from the measured ones, but small ones can be far off, and in four salts with nearly degenerate d orbitals Fe's Mössbauer splittings were mostly 1.6 to 3 times too large."}, "notes": ["The gradients are for atoms at rest. Vzz is the tensor's principal value of largest size. A coupling is the size of eQVzz/h, for the isotope's tabulated quadrupole moment Q (Stone, IAEA, INDC(NDS)-0833, 2021). A site's number counts its element's sites in the structure's order.", "The gradients are those of the magnetic state, whose order, uneven filling of the orbitals or slight distortion can give a site a gradient or an asymmetry that the structure's symmetry forbids. Where it makes a site's atoms differ, the largest is given. An NQR line leaves out the hyperfine field of that order, which would split it.", "The remaining notes are on the crystal's structure and ground state.", "In our tests on ten oxides and oxychlorides of divalent Cu, the gap in r²SCAN with a U missed measured ones by 0.4 eV on average, and was from 1.0 too narrow to 0.4 too wide.", "r²SCAN+U can choose the wrong magnetic order, or give one to a crystal that really has none."], "caution": "Some of these results are doubtful; see the notes after them.", "values": {"sites": {"Cu": {"Vzz_1e21_V_per_m2": -23.2, "asymmetry": 0.03, "Vzz_axis": "along c", "isotope": "63Cu", "quadrupole_coupling_size_MHz": 123, "highest_NQR_line_MHz": 61.7}, "Ga1": {"Vzz_1e21_V_per_m2": 7.19, "asymmetry": 0.05, "isotope": "69Ga", "quadrupole_coupling_size_MHz": 29.7, "highest_NQR_line_MHz": 14.9}, "Ga2": {"Vzz_1e21_V_per_m2": -2.44, "asymmetry": 0.89, "isotope": "69Ga", "quadrupole_coupling_size_MHz": 10.1, "highest_NQR_line_MHz": 5.66}, "O1": {"Vzz_1e21_V_per_m2": 7.06, "asymmetry": 0.95, "isotope": "17O", "quadrupole_coupling_size_MHz": 4.37, "highest_NQR_line_MHz": 1.17}, "O2": {"Vzz_1e21_V_per_m2": 5.77, "asymmetry": 0.13, "isotope": "17O", "quadrupole_coupling_size_MHz": 3.57, "highest_NQR_line_MHz": 1.07}}}, "structure": {"cell": {"a": 5.756, "c": 8.638}, "sites": [["Cu", "4a", 0, 0.241, 0], ["Ga", "4b", 0.5, 0.2417, 0], ["Ga", "4c", 0.2549, 0.2549, 0.375], ["O", "8d", 0.0148, 0.2573, 0.7396], ["O", "8d", 0.2573, 0.4837, 0.9901]], "relaxed_in": "r²SCAN+U (U = 3 eV on Cu)", "starting_structure": "a calculated one from the Open Quantum Materials Database"}, "ground_state": {"method": "r²SCAN+U", "program": "dft", "energy_above_hull_meV_per_atom": 21, "magnetic_order": "antiferromagnetic"}, "notes_on_the_results": {"notes": ["Among the atoms of Cu, Vzz lies along 4 different directions.", "By Löwdin's projections, Cu's d orbitals hold 9.27 electrons, and dxy + dx²−y² − (dxz + dyz)/2 − dz² is −0.69, with z along the axis of Vzz. These counts move charge from anions to cations, so they compare only between sites with like neighbours, and to about 0.03 electron. A positive imbalance makes Vzz more positive, but uneven p orbitals, which aren't counted, often outweigh it.", "Where the asymmetry is near 1, Vzz's sign and axis say little.", "The remaining notes are on the crystal's structure and ground state.", "The electrons with a U may settle in several states, and this is the lowest that a search found in this cell."]}, "run_times": {"this_property": ["r²SCAN+U single point with electric field gradients (56 atoms, 96 k-points, spin-polarised): 76 s on 16 vCPUs (AMD EPYC).", "r²SCAN+U single point (56 atoms, 96 k-points, spin-polarised): 1.9 min on 16 vCPUs (AMD EPYC).", "Together these used 50 vCPU-minutes."]}}